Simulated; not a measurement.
{"fragment": "CH3OH", "formula": "CH4O", "covered_by": "dmpd*, 2 in the cell, or 1.3 a nm²", "abbreviations": {"dmpd": "2,4-dimethylpentadienyl, C7H11"}, "face": "Ru(0001)", "about": "Part of a network of reactions for the thermal atomic layer deposition of Ru on itself. The slab was cut from the crystal at rev-vdW-DF2's lattice (a = 2.711, c = 4.276 Å), and is 6.4 Å thick, with its lowest 50% of atoms held. In rev-vdW-DF2's tests of this slab with Cl, CO and an adatom, a finer k-mesh than the energies' moved an energy of adsorption by up to 0.01 eV (0.5%), a wider cell (where the site was the same) by 0.01 eV (0.6%), and more held layers by 0.07 eV (3.3%), where the percentages are of those energies' mean size.", "method": "Plane-wave PAW DFT in our DFT code. rev-vdW-DF2 made the structures and vibrations, from starts that learned potentials proposed, and r²SCAN+rVV10, optB88-vdW and RPBE are single points on those structures. optB88-vdW is close kin to rev-vdW-DF2, so their agreement shows little. RPBE has no dispersion, so it binds large fragments too weakly, to the slab and to each other. A star marks what is adsorbed. Energies are electronic, with no zero-point energy unless they say so. PET-MAD ran with D3 dispersion. The slab is Ru100, with its lowest 50 atoms held, in a cell of 1.59 nm² by 25 Å, with a dipole correction. Its k-mesh is 2×2 shifted for structures and 3×3 shifted for energies, which are extrapolated from a Gaussian smearing of 0.2 eV. Each energy had a search for lower electronic states. rev-vdW-DF2's also tested for a magnet, and the other methods have spin only where it found one. In a bond or a structure the slab's atoms are marked (s) and the layer's (l), and z is from the slab's highest atom under the layer alone. Atoms count as bonded within 1.22 times the sum of their covalent radii plus 0.1 Å, and hollows of different stacking aren't told apart. Wavenumbers are with the slab held still, so by the reduced mass the stretch of a bond to one of its atoms is too low, by up to about half where that atom is much the lighter. The layer is held still too, so the stretch of a heavy atom's bond to one of its light atoms can be several times too low. The layer's copies are spectators, and whatever the equation names is added to them. Every structure has that same count, which stay whole on the slab but are arranged anew, and its energy is taken against the layer alone, as its own search arranged it, which needn't be the lowest way. What is added can squeeze the spectators into the rest of a small cell, which can cost more than on a wide face at this coverage. Only a metal atom that is added, bare or in a complex, may bond to spectators, and not if one of its ligands is their like. Any other bond to one counts as another species, and so as another step. Whether such a layer would form, or last at a process's temperature, isn't tested here.", "the_layer_alone_in_rev-vdW-DF2": {"copies_by_their_bonds": {"C to 1 Ru (×3); C to 3 Ru (×2); H to 1 Ru": 2}}, "known_errors": ["Against 9 binding energies of H, O and small molecules on Ru, Rh and Ir, derived from measurements, the mean absolute error was 0.33 eV (29% of the mean size) in rev-vdW-DF2, 0.49 (43%) in r²SCAN+rVV10, 0.33 (29%) in optB88-vdW and 0.29 (25%) in RPBE. In rev-vdW-DF2, all of them were too strong. RPBE's error is mostly that of NH₃ and two alkanes, which it binds too weakly or not at all. In rev-vdW-DF2, 7 differences between them of over 0.2 eV (0.61 on average) were 25% off, and 100% had the right sign. So rev-vdW-DF2 missed our pass mark (0.2 eV and 25%, with differences under 50% off and 85% right in sign). Trends between faces are barely tested. No measured case had a halogen, a precursor or a large ligand, or was on Mo or a compound.", "That check is of clean faces. Among spectators only two values were checked, water's binding among O on Ru and CO's barrier to burning among O on Rh (with 0.44 of a layer, against the measured 0.5), and the mean absolute error was 0.18 eV (20% of the mean size) in rev-vdW-DF2, 0.33 (37%) in r²SCAN+rVV10, 0.18 (21%) in optB88-vdW and 0.27 (30%) in RPBE. These are too few for a pass.", "A lower arrangement may exist. A fragment that is no step's reactant has seldom had such a start.", "Of 161 random states and tops on covered faces, a search twice as long from another seed found one lower by over 0.1 eV for 29 (18%), by 1.12 eV at most, and only a higher one for 25. It found one for 1 of the 2 that had none.", "In 14 random cases with no spin in the narrower cells, VASP's r²SCAN+rVV10 gave the saddles' heights over their two ends within 0.008 eV of this program's on average (1.0% of their mean size), and 0.04 eV at worst."], "search": "The learned potential PET-MAD relaxed 73 starts, and then 32 changes to the lowest. Another learned potential relaxed the lowest again. DFT relaxed 4 of the proposed structures.", "reaction": "CH3OH(g) → CH3OH*", "its_energy_eV": {"covered": {"rev-vdW-DF2": -0.63, "r²SCAN+rVV10": -0.8, "optB88-vdW": -0.65, "RPBE": 0.05, "range": "0.85 eV, 160% of their mean size (0.17 eV without RPBE)", "signs": "differ, but only by RPBE's"}, "clean": {"rev-vdW-DF2": -0.76, "r²SCAN+rVV10": -0.92, "optB88-vdW": -0.78, "RPBE": -0.12}}, "rise_from_the_clean_face_eV": {"rev-vdW-DF2": 0.13, "r²SCAN+rVV10": 0.12, "optB88-vdW": 0.13, "RPBE": 0.18, "range": "0.06 eV, 43% of their mean size (0.01 eV without RPBE)", "signs": "agree"}, "in_rev-vdW-DF2": {"bonded": "O to 1 Ru", "bonded_on_the_clean_face": "O to 1 Ru", "bonds_to_the_slab_Å": {"O5–Ru(s)": [2.32]}, "own_bonds_Å": {"C1–H2": 1.1, "C1–H3": 1.1, "C1–H4": 1.1, "C1–O5": 1.45, "O5–H6": 0.99}, "bader_charge_e": -0.03, "bader_charges_e": {"C1": 0.44, "H2": 0.01, "H3": 0.03, "H4": 0.03, "O5": -1.07, "H6": 0.54}, "work_function_eV": {"the_layer_alone": 3.85, "with_it": 3.6}, "wavenumbers_cm-1": "62 81 118 155 183 240 517 953 1032 1124 1284 1402 1421 1430 2900 2978 3023 3379", "to_the_nearest_spectators_Å": ["O5–H(l) 2.72", "H6–H(l) 2.76"], "structure_Å": "C1 0.00 0.00 3.00; H2 -0.32 -0.05 4.05; H3 0.86 0.68 2.89; H4 0.29 -1.00 2.64; O5 -1.07 0.55 2.20; H6 -1.80 -0.12 2.13; Ru(s) -0.90 0.62 -0.11; H(l) -0.13 3.09 1.97; H(l) -4.30 1.05 2.09"}, "notes": ["Some of the clean face's values are from a cell of another width."], "run_times": ["a search for a fragment's layers with the learned potential PET-MAD (244 atoms): 5,777 s on 16 vCPUs (AMD EPYC).", "anneals by molecular dynamics, and relaxations with a learned potential, and not DFT (136 atoms): 109 s on one shared H100.", "relaxations with a learned potential, and not DFT, 2 runs (136 to 142 atoms): 1 to 8 s each on one shared H100.", "rev-vdW-DF2 relaxation of a slab in our DFT code, 8 runs (136 to 142 atoms): 209 to 1,092 s each on 16 vCPUs (AMD EPYC, Intel Xeon).", "rev-vdW-DF2 single point on a slab in our DFT code, with a search for lower electronic states, 4 runs (136 to 142 atoms): 92 to 2,646 s each on 16 vCPUs (AMD EPYC, Intel Xeon).", "a search for a fragment's poses with the learned potential PET-MAD (106 atoms): 218 s on 16 vCPUs (AMD EPYC).", "a search for a fragment's poses among spectators with the learned potential PET-MAD (142 atoms): 487 s on 16 vCPUs (Intel Xeon).", "r²SCAN+rVV10 single point on a slab in our DFT code, with a search for lower electronic states, 2 runs (136 to 142 atoms): 489 to 542 s each on 16 vCPUs (AMD EPYC, Intel Xeon).", "optB88-vdW single point on a slab in our DFT code, with a search for lower electronic states, 2 runs (136 to 142 atoms): 119 to 145 s each on 16 vCPUs (AMD EPYC).", "RPBE single point on a slab in our DFT code, with a search for lower electronic states, 2 runs (136 to 142 atoms): 117 to 217 s each on 16 vCPUs (AMD EPYC, Intel Xeon).", "rev-vdW-DF2 force constants of an adsorbate by finite differences in our DFT code (142 atoms): 1,175 s on 16 vCPUs (AMD EPYC)."]}